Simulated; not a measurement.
{"formula": "Nd3Mn4Sn4", "space_group": "Immm", "property": "plasma frequency and Fermi velocity", "method": {"name": "r²SCAN", "program": "Our DFT code and BoltzTraP2 26.3.1", "known_error": "In our tests on 28 metals, its plasma frequencies missed the measured ones by 13% in the median and were mostly too high, most of all in the magnets Fe and FeSn, at 1.7 and 2.6 times the measured."}, "notes": ["BoltzTraP2 interpolated the bands from 359 irreducible k-points. The sums over the Fermi surface are at 300 K, without spin–orbit coupling. The plasma frequency is Drude's, unscreened. All electrons are taken to have one mean free path λ, which isn't calculated. Correlations that make electrons heavier are left out.", "These are the figures of the magnetic order that is given, and can change much with that order.", "The remaining notes are on the crystal's structure and ground state.", "Nd is calculated as trivalent, with its 4f electrons held in the core, so their moment and levels are left out. Its PAW file is pslibrary's, regenerated with an added f projector that was set by agreement with VASP.", "The ground state's values with spin–orbit coupling are our DFT code's without it, plus the changes that VASP finds in r²SCAN, since our DFT code can't add it with our PAW files that hold 4f electrons in the core.", "r²SCAN can give a metal moments that are too large, or that the real one lacks, and can choose the wrong order.", "r²SCAN's large moments on Mn made several metals' volumes over 5% too large in our tests."], "values": {"plasma_frequency_eV": 1.74, "rms_fermi_velocity_1e5_m_per_s": 2.24, "resistivity_times_mean_free_path_1e-16_ohm_m2": 39.8, "lowest_plasma_frequency_eV": 1.61, "highest_plasma_frequency_eV": 1.82, "resistivity_times_mean_free_path_along_best_axis_1e-16_ohm_m2": 36.6, "resistivity_times_mean_free_path_along_worst_axis_1e-16_ohm_m2": 42.4}, "structure": {"cell": {"a": 4.613, "b": 7.515, "c": 15.085}, "sites": [["Nd", "2a", 0, 0, 0], ["Nd", "4j", 0.5, 0, 0.3744], ["Mn", "8l", 0, 0.3132, 0.3261], ["Sn", "4h", 0, 0.1964, 0.5], ["Sn", "4i", 0, 0, 0.2178]], "relaxed_in": "r²SCAN", "starting_structure": "a calculated one from the Materials Project"}, "ground_state": {"method": "r²SCAN", "program": "our DFT code", "energy_above_hull_meV_per_atom": 0, "magnetic_order_without_4f_moments": "antiferromagnetic"}, "notes_on_the_results": {"notes": ["The plasma frequency is 1.82 eV along b, 1.79 along c and 1.61 along a, with a root mean square of 1.74. On their own k-mesh, these sums have 0.55 states per eV and atom at the Fermi level.", "The resistivity times λ is 36.6 × 10⁻¹⁶ Ω m² along b, 40.9 along c and 42.4 along a, with a harmonic mean of 39.8."]}, "run_times": {"this_property": ["Our DFT code, r²SCAN single point with band energies, 5 runs (11 atoms, 432 k-points, spin-polarised): from 43 s (bands at 60 k-points) to 1.8 min (bands at 320 k-points) on 16 vCPUs (AMD EPYC), summing to 6.7 min.", "BoltzTraP2, band interpolation and Boltzmann transport, 3 runs (11 atoms): from 3 s (10 bands, 60 irreducible k-points) to 5 s (12 bands, 159 irreducible k-points) on 4 vCPUs (AMD EPYC), summing to 12 s.", "Together these used 1.8 vCPU-hours."]}}